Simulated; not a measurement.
{"material": "amorphous C₄₃H₂₉N₁₅Si₁₃ at 1.940 g/cm³", "nominal_atomic_percent": {"C": 43.0, "H": 29.0, "N": 15.0, "Si": 13.0}, "how_its_cells_were_made": "Learned potentials (NEPs) cooled 6 melts of about 126 atoms (starting temperature 3700 to 4000 K) at 8.1 to 35 K/ps, at the stated density. Of several coolings of each, the amorphous one of lowest energy was annealed by the learned potential PET-MAD. The amorphous ones were 6 from NEP89. VASP, in r²SCAN+rVV10 without spin, then relaxed each glass's atoms at 0 K. Springs hindered gas molecules from forming while it was hot. The density is an input. So fast a quench leaves far more dangling bonds than a real film has, and the composition may really crystallise or unmix.", "remarks": ["Some of these results are doubtful; see the notes after them."], "cell": "Number 4 of 6. One cell's values scatter about the glass's.", "atoms_in_the_cell": {"C": 55, "H": 37, "N": 19, "Si": 16}, "structure": {"method": "A learned potential's quench, last relaxed in r²SCAN+rVV10 by our DFT code.", "cubic_cell_side_angstrom": 10.655, "positions_angstrom": {"C": [[9.76, 5.04, 5.6], [8.49, 2.73, 0.15], [0.35, 1.52, 6.95], [10.51, 6.59, 8.89], [8.42, 4.66, 5.9], [5.18, 7.44, 3.73], [4.37, 10.3, 10.16], [3.16, 7.62, 9.14], [0.77, 7.56, 8.98], [10.54, 3.35, 1.04], [7.91, 3.98, 3.61], [5.29, 6.05, 4.26], [6.0, 2.54, 2.64], [9.43, 3.97, 3.41], [6.67, 5.8, 7.68], [2.46, 10.52, 0.86], [6.31, 4.24, 5.86], [3.51, 7.35, 6.4], [8.3, 3.1, 1.52], [2.91, 8.1, 10.59], [8.34, 7.6, 4.84], [0.43, 0.93, 8.34], [1.03, 6.95, 5.94], [6.53, 5.97, 9.05], [4.59, 7.04, 7.27], [4.48, 7.71, 2.47], [5.24, 2.3, 1.31], [1.49, 0.4, 8.97], [7.34, 3.15, 2.5], [2.06, 7.47, 8.29], [5.77, 5.65, 5.52], [4.52, 5.11, 3.58], [10.47, 8.01, 2.16], [1.36, 10.47, 10.37], [10.27, 7.81, 3.44], [3.64, 9.38, 0.52], [3.64, 6.7, 1.93], [4.64, 9.01, 1.72], [7.35, 4.65, 7.03], [10.65, 5.51, 7.89], [6.12, 1.38, 3.65], [5.75, 6.37, 6.78], [2.97, 6.89, 0.76], [9.08, 7.07, 3.9], [2.19, 7.25, 6.89], [3.57, 5.42, 2.64], [5.44, 6.65, 9.55], [2.48, 4.54, 2.48], [9.84, 2.93, 10.54], [10.43, 6.12, 6.48], [7.56, 4.05, 5.02], [10.27, 4.51, 4.39], [7.55, 8.29, 5.61], [4.41, 7.11, 8.7], [9.6, 3.52, 2.07]], "H": [[10.13, 0.9, 8.86], [9.9, 4.73, 8.06], [4.58, 9.86, 2.42], [0.97, 5.02, 7.94], [2.43, 0.36, 8.43], [9.61, 6.63, 9.5], [7.55, 3.84, 7.75], [1.35, 1.78, 6.59], [10.25, 9.26, 7.72], [10.32, 2.81, 9.58], [4.21, 2.07, 1.63], [2.98, 0.83, 0.83], [1.51, 6.3, 5.18], [3.75, 4.52, 8.02], [8.79, 0.91, 2.77], [7.53, 4.97, 3.24], [6.05, 4.04, 0.52], [7.95, 7.23, 1.9], [0.95, 3.45, 1.08], [10.42, 2.44, 6.96], [7.58, 7.33, 0.26], [9.64, 6.85, 6.63], [3.62, 0.31, 9.75], [0.66, 4.66, 4.15], [2.45, 6.03, 0.33], [5.41, 3.33, 3.09], [7.73, 2.5, 10.07], [7.91, 0.07, 0.39], [8.96, 6.06, 3.56], [1.63, 4.95, 1.92], [3.29, 2.47, 9.93], [5.3, 6.7, 10.62], [0.78, 0.16, 1.97], [4.59, 9.16, 8.4], [4.45, 4.17, 4.08], [7.23, 5.48, 9.72], [0.48, 0.31, 0.14]], "N": [[5.77, 1.72, 9.25], [3.22, 0.95, 4.31], [5.16, 3.55, 0.47], [7.33, 7.6, 1.19], [6.98, 10.32, 0.27], [5.02, 9.67, 5.06], [2.36, 3.32, 2.96], [1.7, 10.42, 2.1], [0.65, 10.24, 4.69], [9.81, 9.53, 6.86], [7.19, 9.55, 3.09], [5.12, 9.85, 8.94], [4.49, 3.83, 8.09], [5.11, 1.41, 6.54], [8.52, 0.26, 5.27], [2.47, 8.75, 4.15], [3.37, 3.42, 5.65], [7.22, 10.4, 7.79], [10.64, 8.19, 0.99]], "Si": [[0.82, 8.44, 4.69], [2.1, 10.4, 3.77], [10.22, 0.21, 5.82], [1.06, 8.62, 10.42], [8.16, 9.75, 6.52], [7.73, 0.49, 3.71], [6.62, 9.09, 1.56], [4.62, 3.01, 9.56], [3.9, 8.34, 4.9], [4.79, 3.17, 6.5], [4.91, 0.74, 4.87], [2.91, 2.62, 4.33], [5.68, 0.88, 0.11], [6.96, 9.22, 9.1], [6.33, 8.77, 4.34], [5.78, 0.66, 7.91]]}}, "density": {"method": "It's an input.", "g_per_cm3": 1.94}, "pressure": {"method": "The static pressure at that density, in r²SCAN+rVV10 by our DFT code.", "known_error": "It was within 1.5 GPa of VASP's in 19 films. It depends on the quench, and isn't a prediction of a deposited film's stress.", "gpa": 0.6}, "thermal_conductivity": {"method": "Calculated by the harmonic theory of Allen and Feldman, in r²SCAN+rVV10 without spin, by our plane-wave PAW DFT code. That relaxed the cell's atoms again at its volume, to 0.003 eV/Å, and found its force constants by perturbation theory, at 500 eV and the k-point (¼, ¼, ¼). They were interpolated to 4×4×4 wavevectors. The long-ranged forces of the Born charges are left out in this cell, where the filled and empty levels at that k-point, which may be a defect's, lie within 0.5 eV, and the levels there are smeared by 0.05 eV. A mode's diffusivity sums its couplings to the others by the heat flux, and we gave that sum's delta function a Gaussian's standard deviation of 2.1 meV, which is four spacings of the lower half of the modes. The modes have Bose–Einstein statistics, and the structure is frozen at every temperature. Anharmonicity, the long free paths of sound waves, any electrons' heat and a film's interfaces are left out.", "known_error": "It failed its check, and can read far too low. For 17 films of silicon nitride, silicon and carbon at room temperature, it gave a median 0.7 of the measured value, and 0.4 to 1.0 for eight in ten. It told them apart no better than one constant does. Hydrogenated silicon came out at a third of the measured value, and a bulk diamond-like carbon at under a tenth. Three carbon films read 0.8 to 1.5 at room temperature, and 0.4 to 0.9 at 100 K.", "at_300_k_w_per_m_k": 0.752, "along_x_y_and_z_at_300_k_w_per_m_k": [0.698, 0.553, 1.01], "by_temperature_w_per_m_k": {"100 K": 0.327, "150 K": 0.481, "200 K": 0.597, "250 K": 0.685, "300 K": 0.752, "400 K": 0.845, "500 K": 0.904, "600 K": 0.941}}, "notes_on_the_results": {"remarks": ["The cells together hold free molecules, which a real film might lose: 1 C2H6."]}, "run_times": ["r²SCAN+rVV10 relaxation, perturbation theory and Allen–Feldman sums in our DFT code (127 atoms): 659 s on 16 vCPUs (AMD EPYC)."]}